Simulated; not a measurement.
{"formula": "YPdSn", "space_group": "Pnma", "property": "pair of antisites", "of": {"defect": "Pd and Sn on each other's sites", "charge": 0}, "method": {"name": "r²SCAN supercell, relaxed in a fixed cell", "program": "dft", "known_error": "It wasn't checked against measurement; in our tests larger cells changed it by up to 0.52 eV, and may change it by more where the two atoms aren't neighbours or leave their sites."}, "notes": ["Two nearby atoms of unlike elements, from among Pd, Sn and Y, were exchanged in a supercell of 48 atoms that repeats every 10.7 Å, and all atoms were relaxed in the fixed cell.", "The values leave out spin–orbit coupling."], "values": {"energy_to_exchange_two_nearby_atoms_eV": 1.71}, "structure": {"cell": {"a": 7.228, "b": 4.617, "c": 7.933}, "sites": [["Y", "4c", 0.0087, 0.25, 0.2071], ["Pd", "4c", 0.2985, 0.25, 0.9167], ["Sn", "4c", 0.1959, 0.25, 0.5883]], "relaxed_in": "r²SCAN", "starting_structure": "a calculated one from the Materials Project"}, "ground_state": {"method": "r²SCAN", "program": "dft", "energy_above_hull_meV_per_atom": 0, "magnetic_order": "none"}, "notes_on_the_results": {"notes": ["The cheapest pair that stays exchanged is Pd–Sn (2.68 Å), whose exchange takes 1.71 eV.", "The mean distance to the atoms that were nearest to each site goes from 2.74 to 2.82 Å with Sn on Pd's site (3 Sn and 1 Pd, which end at 2.61 to 2.98 Å) and from 2.74 to 2.81 Å with Pd on Sn's site (1 Sn and 3 Pd, which end at 2.61 to 3.14 Å). Those atoms are each site's nearest before the swap, and needn't be so afterwards.", "A learned potential (PET-OMat) gave DFT its first guesses, and found no other low minimum by pushing the atoms around this pair, leaving aside any in which it goes back. Also relaxed: Pd–Sn (2.71 Å), 0.08 eV higher; Pd–Sn (2.87 Å), 0.63 eV higher; Pd–Y (5.60 Å), 2.11 eV higher; Pd–Y (5.63 Å), 2.27 eV higher; Pd–Y (5.57 Å), 2.30 eV higher; Pd–Y (5.18 Å), 2.86 eV higher; Pd–Y (5.70 Å), 2.91 eV higher. Part of that comparison is only on the relaxation's coarser k-points. Pd–Y (3.17 Å), Pd–Y (3.11 Å) and Pd–Y (3.35 Å) don't count, since on relaxing one of the two atoms goes back to its own site. Further pairs were relaxed only with that potential, which puts Sn–Y (3.19 Å), Sn–Y (3.31 Å), Sn–Y (3.26 Å) and Sn–Y (3.28 Å) higher, though it can misrank them."]}, "run_times": {"this_property": ["The learned potential PET-OMat, relaxations of a supercell with an antisite pair, 2 runs (48 atoms): 40 s (5 defect positions) and 60 s (10 defect positions) on 16 vCPUs (Intel Xeon).", "r²SCAN relaxation in a fixed cell, 13 runs (48 atoms, 16 k-points): from 24 s (4 steps) to 5.6 min (16 steps) on 16 vCPUs, summing to 23 min.", "r²SCAN single point, 26 runs: from 14 s (12 atoms, 512 k-points) to 5.1 min (48 atoms, 16 k-points, spin-polarised) on 16 vCPUs, summing to 47 min.", "r²SCAN single point (12 atoms, 64 k-points): 18 s on 4 vCPUs (Intel Xeon).", "Together these used 19 vCPU-hours.", "Its runs, timed or not, include those on the perfect crystal."]}}